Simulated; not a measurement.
{"formula": "Na2CS3", "space_group": "C2/c", "property": "large polarons", "method": {"name": "r²SCAN, by Fröhlich's model and Feynman's solution of it, from the band masses, the Born charges and the vibrations at Γ", "program": "dft", "known_error": "In our tests on six simple semiconductors and halides, the electrons' coupling lay within 20% of the value that follows from measurements in five (listed by Devreese, arXiv:cond-mat/0004497) and was half of it in CuCl (whose measured phonon we took from memory), and holes, edges of d or f bands and compounds of Pb, Bi or Po weren't tested."}, "notes": ["Masses are in electron masses, at the polar phonons' energy from each band edge, and α is the Fröhlich coupling. The model leaves out short-range forces, which can trap a carrier whatever its α.", "Here k is in the reciprocal vectors of the cell that is given.", "The remaining notes are on the crystal's structure and ground state.", "The gap in r²SCAN is typically 20 to 30% too narrow, by our tests."], "caution": "Some of these results are doubtful; see the notes after them.", "structure": {"cell": {"a": 10.006, "b": 6.329, "c": 8.511, "beta": 107.14}, "sites": [["Na", "8f", 0.1293, 0.2013, 0.108], ["C", "4e", 0, 0.5886, 0.25], ["S", "4e", 0, 0.8607, 0.25], ["S", "8f", 0.132, 0.4512, 0.3873]], "relaxed_in": "r²SCAN", "starting_structure": "a calculated one from the Materials Project"}, "values": {"electron_frohlich_coupling": 3.63, "electron_polaron_binding_meV": 92, "electron_polaron_mass_m_e": 2.2, "hole_frohlich_coupling": null, "hole_polaron_binding_meV": null, "hole_polaron_mass_m_e": null, "mean_longitudinal_polar_phonon_meV": 24}, "ground_state": {"method": "r²SCAN", "program": "dft", "energy_above_hull_meV_per_atom": 98, "magnetic_order": "none"}, "notes_on_the_results": {"notes": ["ε∞ is 3.64 and ε₀ is 7.88, and 1/ε∞ − 1/ε₀, as a mean over directions, is 0.146. The longitudinal polar modes that screen most lie between 9 and 113 meV. One mean stands for them only roughly.", "Electrons, at a point near k = (0.79, 0, −0.57): the conductivity mass is 0.92, and α uses ⟨√m⟩² = 0.96. Summed over the polar modes, α is 3.63, and with a mean phonon of 24 meV the length √(ħ/2mω) is 12.8 Å. The polaron is bound by 92.4 meV, and its mass is 2.2.", "Holes, at the zone-boundary point k = (0.5, 0.5, −0.5): the conductivity mass is 1.6, and α uses ⟨√m⟩² = 2.1. Summed over the polar modes, α is 5.44, and with a mean phonon of 24 meV the length √(ħ/2mω) is 8.7 Å. The polaron is bound by 143 meV, and its mass is 59. With the band's anisotropy, the coupling is taken to add to the polaron's mass as α = 8.21 would in a round band. By direction and band, the masses run from about 0.83 to 27 or more, so one mass stands for them only roughly. The polaron's mass is unsure, since at so strong a coupling it rises steeply with any error in α, and the carrier may trap itself. None of these numbers for the holes counts as a value, since in r²SCAN another valley at a point near k = (0, 0.52, 0), or a flat stretch of the band, lies within 0.05 eV of their edge, and the model leaves that out.", "With so narrow a calculated gap, ε∞ and a light band's mass can be far off, and the polarons' values with them."]}, "run_times": {"this_property": ["r²SCAN DFPT Γ-point phonons, permittivity and Born charges with their ground state (12 atoms, 72 k-points, further k-points of its own for the field's response): 37 s on 16 vCPUs (Intel Xeon).", "r²SCAN single point with band energies, 2 runs (12 atoms, 42 k-points): 10 s (bands at 393 k-points) and 14 s (bands at 189 k-points) on 16 vCPUs.", "r²SCAN single point with band energies, 3 runs (12 atoms, 42 k-points): from 7 s (bands at 1 k-point) to 10 s (bands at 17 k-points) on 4 vCPUs (Intel Xeon), summing to 26 s.", "Together these used 18 vCPU-minutes."]}}